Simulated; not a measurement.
{"formula": "BaAgP", "space_group": "P6_3/mmc", "property": "Seebeck coefficient against doping and temperature", "of": {"carriers": "electrons"}, "method": {"name": "Boltzmann equation at a constant relaxation time, on HSE06's bands with spin–orbit coupling, as our own script fitted them to its levels and r²SCAN's", "program": "The DFT code and BoltzTraP2 26.3.1", "known_error": "In our tests on 16 doped crystals with gaps under 1 eV in r²SCAN, it missed 66 measured coefficients by 20 μV/K in the median, and nine in ten by under 70. Our checks add no k-points between the lines that a note describes, so a value can occasionally be off by several times what they show, above all where many bands cross near an edge, as in a supercell."}, "notes": ["Each mass is that of one parabolic band with as many electrons and the same conductivity or Seebeck coefficient. Those are of the electrons alone, and count the undoped crystal's own among them.", "The values without an axis are for grains of all orientations side by side.", "While one sign of carrier conducts, the coefficient depends on how the relaxation time changes with energy, and not on its length. The second set of values has scattering in proportion to the density of states, which in doped crystals missed measurements by more, nearly always falling short, and sometimes had the wrong sign.", "Doping only moves the Fermi level in the static crystal's bands, which is crude at 10²¹ per cm³. Phonon drag and polarons are left out, and whether the crystal can be so doped or so heated isn't calculated."], "caution": "Some of these results are doubtful; see the notes after them.", "structure": {"cell": {"a": 4.482, "c": 8.865}, "sites": [["Ba", "2a", 0, 0, 0], ["Ag", "2c", "1/3", "2/3", 0.25], ["P", "2d", "1/3", "2/3", 0.75]], "relaxed_in": "r²SCAN+rVV10", "starting_structure": "a measured one from the Crystallography Open Database"}, "values": {"net_doping_per_cm3": [1e+18, 1e+19, 1e+20, 1e+21], "seebeck_coefficient_microvolt_per_K": {"300 K": [-503, -308, -136, -60], "600 K": [-618, -425, -241, -111], "900 K": [-115, -484, -312, -153]}, "seebeck_coefficient_with_scattering_by_density_of_states_microvolt_per_K": {"300 K": [-448, -253, -82, -13], "600 K": [-518, -340, -153, -33], "900 K": [327, -315, -211, -64]}, "seebeck_coefficient_by_axis_microvolt_per_K": {"a": {"300 K": [-504, -309, -138, -64], "600 K": [-622, -430, -246, -118], "900 K": [-96, -490, -320, -159]}, "c": {"300 K": [-498, -302, -129, -33], "600 K": [-594, -399, -211, -58], "900 K": [-261, -447, -264, -96]}}, "conductivity_over_relaxation_time_1e18_per_ohm_m_s": {"300 K": [0.056, 0.55, 5.2, 42], "600 K": [0.049, 0.48, 4.7, 39], "900 K": [0.11, 0.43, 4.1, 36]}, "conductivity_over_relaxation_time_by_axis_1e18_per_ohm_m_s": {"a": {"300 K": [0.068, 0.68, 6.4, 54], "600 K": [0.061, 0.61, 5.9, 51], "900 K": [0.14, 0.56, 5.4, 48]}, "c": {"300 K": [0.031, 0.31, 2.8, 16], "600 K": [0.025, 0.24, 2.3, 13], "900 K": [0.037, 0.18, 1.7, 11]}}, "undoped_seebeck_coefficient_microvolt_per_K": {"600 K": 274, "900 K": 193}, "undoped_seebeck_coefficient_with_scattering_by_density_of_states_microvolt_per_K": {"600 K": 584, "900 K": 417}, "undoped_seebeck_coefficient_by_axis_microvolt_per_K": {"a": {"600 K": 306, "900 K": 210}, "c": {"600 K": 3, "900 K": 34}}, "undoped_conductivity_over_relaxation_time_1e18_per_ohm_m_s": {"600 K": 0.0056, "900 K": 0.12}, "undoped_conductivity_over_relaxation_time_by_axis_1e18_per_ohm_m_s": {"a": {"600 K": 0.0075, "900 K": 0.16}, "c": {"600 K": 0.0018, "900 K": 0.034}}, "undoped_carriers_of_each_sign_per_cm3": {"600 K": 3.4e+16, "900 K": 7.9e+17}, "fermi_level_above_the_conduction_band_bottom_eV": {"300 K": [-0.09, -0.02, 0.06, 0.23], "600 K": [-0.24, -0.12, 0.02, 0.21], "900 K": [-0.39, -0.24, -0.05, 0.18]}, "conductivity_mass_in_electron_masses": {"300 K": [0.51, 0.51, 0.54, 0.68], "600 K": [0.58, 0.58, 0.6, 0.73], "900 K": [0.67, 0.67, 0.68, 0.79]}, "seebeck_mass_in_electron_masses": {"300 K": [1.1, 1.1, 1.1, 2.0], "600 K": [1.4, 1.4, 1.5, 2.0], "900 K": [1.7, 1.7, 1.7, 2.1]}, "highest_power_factor_over_relaxation_time_1e10_W_per_m_K2_s": {"300 K": 15, "600 K": 48, "900 K": 83}, "doping_at_that_power_factor_per_cm3": {"300 K": 9e+20, "600 K": 1e+21, "900 K": 1e+21}, "seebeck_coefficient_at_that_power_factor_microvolt_per_K": {"300 K": -64, "600 K": -111, "900 K": -153}, "with_a_coefficient_of_at_least_100_microvolt_per_K": {"highest_power_factor_over_relaxation_time_1e10_W_per_m_K2_s": {"300 K": 11}, "doping_at_that_power_factor_per_cm3": {"300 K": 2e+20}, "seebeck_coefficient_at_that_power_factor_microvolt_per_K": {"300 K": -100}}, "gap_of_these_bands_eV": 0.74}, "ground_state": {"method": "r²SCAN+rVV10", "program": "dft", "energy_above_hull_meV_per_atom": 0, "magnetic_order": "none"}, "notes_on_the_results": {"notes": ["The bands are r²SCAN's, corrected by a fit to HSE06's own levels at 52 k-points. Near the edges the fit misses a point that is left out of it by about 3 meV, on average.", "The bands have a gap of 0.74 eV, against a gap of 0.39 eV in r²SCAN with spin–orbit coupling.", "Within 0.3 eV of their bottom, the conduction bands have minima at M (3 valleys) and at M (3 valleys, 0.14 eV higher). Valleys with a barrier of under 15 meV between them count as one. Where two bands cross, the interpolation can make the crossing look like a valley.", "The sums count the calculated bands' states within 1.2 eV of the band edges, with BoltzTraP2's limit on the Fermi function's argument (fd._FD_XMAX) set to 60. For the second set, our script finds the mean squared velocity at each energy in bins of 0.005 meV, on up to eight randomly shifted k-meshes.", "BoltzTraP2 interpolated the bands from 298 k-points that symmetry leaves distinct, and misses further points near the edges by about 2 meV. The crystal's lattice planes lie up to 8.9 Å apart, so each k-point near a band edge was put on a line of 20 across the zone, at right angles to those planes. As a check, the sums were repeated with lines of half as many, and with a Fourier series that is smoother from one line to the next, each time with other random shifts. That changes the given tables of Seebeck coefficients and conductivities by 3% or less, with a coefficient's size taken as at least 86 μV/K and at most 500.", "The undoped crystal's own electrons and holes change the coefficient by 10 μV/K or more up to 10¹⁹ per cm³ at 900 K, and the second set's often at heavier doping and lower temperature too. Those values hang on the gap, and on giving electrons and holes the same relaxation time.", "The undoped values hang on the gap, and the coefficient above all on the assumption that electrons and holes have the same relaxation time. At 600 K they hold only for a perfect crystal, since a real one's defects can outnumber so few carriers. At 300 K so few carriers cross the gap that they aren't given.", "The highest power factor is sought among the dopings of 10¹⁷ to 10²¹ per cm³ that give the coefficient the carriers' own sign, and leave the Fermi level within 0.5 eV of the gap. At 600 and 900 K it is still rising at one of those limits. At 300 K its coefficient is under 100 μV/K in size, so the carriers' own conduction of heat would leave a poor thermoelectric.", "The remaining notes are on the crystal's structure and ground state.", "In r²SCAN+rVV10, a gap as narrow as this crystal's is often half the real one, or less."]}, "run_times": {"this_property": ["r²SCAN single point, 2 runs (6 atoms): 4 s (75 k-points) and 5 s (405 k-points) on 4 vCPUs (Intel Xeon 6975P-C).", "r²SCAN single point with band energies, 2 runs (6 atoms, 196 k-points): 7 s (bands at 8 k-points) and 10 s (bands at 77 k-points) on 4 vCPUs (Intel Xeon).", "r²SCAN+SOC single point with band energies, 5 runs (6 atoms, 196 k-points): from 7 s (bands at 36 k-points) to 1.9 min (bands at 97 k-points) on 16 vCPUs, summing to 3.7 min.", "r²SCAN+SOC single point with band energies, 2 runs (6 atoms, 196 k-points): 13 s (bands at 10 k-points) and 16 s (bands at 9 k-points) on 4 vCPUs (AMD EPYC).", "Gaussian-process model of a hybrid's correction to the bands, 4 runs: 1 to 2 s each on 4 vCPUs (Intel Xeon), summing to 5 s.", "HSE06+SOC single point with band energies, 3 runs (6 atoms, 75 k-points, light settings): from 67 s (bands at 12 k-points) to 89 s (bands at 18 k-points) on 16 vCPUs (AMD EPYC), summing to 3.9 min.", "BoltzTraP2, band interpolation and Boltzmann transport, 3 runs (6 atoms, 7 bands): from 19 s to 35 s (both of those: 298 irreducible k-points) on 4 vCPUs (AMD EPYC), summing to 82 s.", "BoltzTraP2, band interpolation and search for valleys (6 atoms, 7 bands, 111 irreducible k-points): 13 s on 4 vCPUs (AMD EPYC).", "Together these used 2.2 vCPU-hours."]}}